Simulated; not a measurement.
{"material": "amorphous Ti₀.₇Be₀.₃O₁.₇ on Si", "family": "amorphous insulators on silicon, germanium and other cubic channels", "design": {"channel": "Si", "host": "Ti", "guest": "Be", "share": 0.3, "nitrogen": 0}, "what": "one periodic stack of amorphous Ti₀.₇Be₀.₃O₁.₇ and Si(001), with two interfaces", "formula": "Be14Ti32O94Si88", "method": "A stack is periodic, with two abrupt interfaces on Si(001), and has no native oxide, interlayer, hydrogen or fixed charge. The insulator has just enough extra anions to take the electrons of the faces' cut bonds. The insulator was melted and quenched between the faces by the learned potential PET-MAD, with every mass set to 25 u, under restraints that keep the channel whole, its back bonds free of anions, the anions apart and the film unpolarised. Then r²SCAN relaxed it for up to about eight steps at one k-point, with the channel's inner planes held, and lined up the two sides by the potentials at their atoms. The insulator's edges are medians over 6 cells of the glass alone, which PET-MAD quenched and r²SCAN relaxed. They are from PBE0 with 1/ε∞ of exact exchange, in one snapshot of PET-MAD's zero-point and 300 K vibrations. The channel's edges are HSE06's at r²SCAN's lattice, with the valence edge raised as spin–orbit coupling raises r²SCAN's. The code is our DFT code, but for the channel's lattice and spin–orbit shift and the glass's ε∞, which are VASP's.", "check_against_measurements": {"summary": "This method failed its check, against internal photoemission from one group on 12 channels and photoemission from seven groups on silicon. Between channels, a change in the insulator's conduction edge over the channel's valence edge was 0.68 eV off (root mean square), where 0.5 was allowed and predicting no change gives 0.70. A change of insulator was 0.69 eV off for electrons, against 0.64, and 0.87 for holes, against 0.92. Without silica, both were about twice as far off as predicting no change. Against internal photoemission, the conduction edges of insulators other than silica lay 0.5 eV too low on silicon, on average, and 0.5 eV too high on germanium. Barriers for holes were 0.7 eV too high on average, and Al₂O₃'s and HfO₂'s on silicon 0.9 to 2.3 eV too high. Nine of the alloy channels weren't compared, SiGe among them. The channel's gap, which the barrier for electrons subtracts, is unchecked, as are the density, the permittivity and the bonds.", "properties": {}}, "caveats": ["The potential feels no long-range field, and it sets where the ions near the interface end up, and so the interface's dipole. Melting eight pairs again in r²SCAN moved their mean barriers by up to 0.7 eV, and the standard errors leave that out.", "A stack has a gap if r²SCAN gives it over 0.3 eV at its one k-point. The others are averaged in, and the mean is unsound if they are the majority.", "By our own rule, a cell is partly crystallised if its cations' strongest Bragg peak is over half a perfect crystal's. Glassy ones have 0.15 to 0.4 of it, and some lie between.", "The hybrid's gaps of these glasses can miss those of real films by about 2 eV either way. Silica's is 9.9 eV against a measured 8.9 (Afanas'ev and Stesmans, 2000)."], "against_photoemission": "This very pair wasn't compared. In the check's TiO₂ on Si, the barrier for holes is 1.13 eV above one group's measured value. This design may miss by another amount.", "this_stack": {"electron_barrier_ev": null, "hole_barrier_ev": null, "r2scan_gap_at_one_k_point_ev": 0.221}, "mean_of_all_stacks": {"electron_barrier_ev": null, "hole_barrier_ev": null, "percent_with_a_gap": 20.0}, "partly_crystallised": false, "strongest_bragg_peak_of_the_cations": 0.214, "mean_atom_of_the_channel_faces": {"bonds_to_insulator_anions": 2.0, "bonds_to_insulator_cations": 0.0, "bonds_along_the_face": 0.0, "share_with_under_four_bonds": 0.0}, "largest_force_left_ev_angstrom": 0.102, "quench_ps": 14.1, "structure_from_learned_potential": {"lattice_angstrom": [[10.88, 0.0, 0.0], [0.0, 10.88, 0.0], [0.0, 0.0, 31.224]], "sites_fractional": [["Si", 0.025, 0.0133, 0.4337], ["Si", 0.2249, 0.2276, 0.4353], ["Si", 0.9661, 0.4761, 0.4385], ["Si", 0.2653, 0.776, 0.4378], ["Si", 0.4724, 0.9815, 0.431], ["Si", 0.7571, 0.2671, 0.4402], ["Si", 0.5245, 0.5205, 0.4397], ["Si", 0.7258, 0.7347, 0.4362], ["Si", 0.1159, 0.3746, 0.3946], ["Si", 0.3668, 0.126, 0.3896], ["Si", 0.1264, 0.8724, 0.3899], ["Si", 0.3712, 0.6219, 0.3971], ["Si", 0.6223, 0.3751, 0.3939], ["Si", 0.8694, 0.123, 0.3958], ["Si", 0.6198, 0.8721, 0.391], ["Si", 0.8678, 0.6221, 0.3932], ["Si", 0.9954, 0.2473, 0.3499], ["Si", 0.2479, 0.9983, 0.3464], ["Si", 0.9962, 0.7457, 0.3494], ["Si", 0.247, 0.4982, 0.3514], ["Si", 0.4989, 0.2507, 0.3493], ["Si", 0.7486, 0.9993, 0.3498], ["Si", 0.494, 0.7447, 0.3492], ["Si", 0.7471, 0.4977, 0.3486], ["Si", 0.125, 0.125, 0.3049], ["Si", 0.375, 0.375, 0.3049], ["Si", 0.125, 0.625, 0.3049], ["Si", 0.375, 0.875, 0.3049], ["Si", 0.625, 0.125, 0.3049], ["Si", 0.875, 0.375, 0.3049], ["Si", 0.625, 0.625, 0.3049], ["Si", 0.875, 0.875, 0.3049], ["Si", 0.0, 0.0, 0.2613], ["Si", 0.25, 0.25, 0.2613], ["Si", 0.0, 0.5, 0.2613], ["Si", 0.25, 0.75, 0.2613], ["Si", 0.5, 0.0, 0.2613], ["Si", 0.75, 0.25, 0.2613], ["Si", 0.5, 0.5, 0.2613], ["Si", 0.75, 0.75, 0.2613], ["Si", 0.125, 0.375, 0.2178], ["Si", 0.375, 0.125, 0.2178], ["Si", 0.125, 0.875, 0.2178], ["Si", 0.375, 0.625, 0.2178], ["Si", 0.625, 0.375, 0.2178], ["Si", 0.875, 0.125, 0.2178], ["Si", 0.625, 0.875, 0.2178], ["Si", 0.875, 0.625, 0.2178], ["Si", 0.0, 0.25, 0.1742], ["Si", 0.25, 0.0, 0.1742], ["Si", 0.0, 0.75, 0.1742], ["Si", 0.25, 0.5, 0.1742], ["Si", 0.5, 0.25, 0.1742], ["Si", 0.75, 0.0, 0.1742], ["Si", 0.5, 0.75, 0.1742], ["Si", 0.75, 0.5, 0.1742], ["Si", 0.125, 0.125, 0.1307], ["Si", 0.375, 0.375, 0.1307], ["Si", 0.125, 0.625, 0.1307], ["Si", 0.375, 0.875, 0.1307], ["Si", 0.625, 0.125, 0.1307], ["Si", 0.875, 0.375, 0.1307], ["Si", 0.625, 0.625, 0.1307], ["Si", 0.875, 0.875, 0.1307], ["Si", 0.9981, 0.0042, 0.0877], ["Si", 0.2448, 0.2557, 0.0883], ["Si", 0.0012, 0.5003, 0.0855], ["Si", 0.2498, 0.7506, 0.086], ["Si", 0.5008, 0.0005, 0.0873], ["Si", 0.7513, 0.25, 0.0855], ["Si", 0.4998, 0.5018, 0.0871], ["Si", 0.7502, 0.7504, 0.0877], ["Si", 0.1323, 0.3831, 0.0408], ["Si", 0.3683, 0.1261, 0.048], ["Si", 0.1247, 0.8821, 0.0448], ["Si", 0.3798, 0.6302, 0.0423], ["Si", 0.6269, 0.3785, 0.0432], ["Si", 0.8794, 0.1277, 0.0412], ["Si", 0.6345, 0.8838, 0.0443], ["Si", 0.8731, 0.6254, 0.0432], ["Si", 0.0301, 0.2316, 0.0002], ["Si", 0.2336, 0.023, 0.0009], ["Si", 0.9772, 0.7778, 0.0045], ["Si", 0.2835, 0.487, 0.996], ["Si", 0.4728, 0.2686, 0.0071], ["Si", 0.775, 0.9843, 0.9966], ["Si", 0.5308, 0.7397, 0.0032], ["Si", 0.7295, 0.5233, 0.9982], ["Ti", 0.5852, 0.0555, 0.6597], ["O", 0.9829, 0.2929, 0.956], ["O", 0.5929, 0.525, 0.7664], ["O", 0.7769, 0.1464, 0.7628], ["O", 0.6963, 0.6155, 0.6832], ["O", 0.4465, 0.518, 0.6948], ["O", 0.0572, 0.7079, 0.9682], ["Be", 0.5964, 0.5223, 0.7108], ["O", 0.0102, 0.2316, 0.7733], ["O", 0.8645, 0.2263, 0.5488], ["Ti", 0.4011, 0.5798, 0.884], ["O", 0.5641, 0.0314, 0.7997], ["Be", 0.6213, 0.382, 0.7601], ["O", 0.518, 0.7625, 0.7132], ["O", 0.9931, 0.7242, 0.536], ["O", 0.4494, 0.3007, 0.5553], ["Be", 0.8061, 0.4934, 0.8173], ["O", 0.2141, 0.6534, 0.5698], ["O", 0.6318, 0.6351, 0.9915], ["O", 0.9517, 0.5459, 0.6755], ["O", 0.2079, 0.7503, 0.4845], ["Ti", 0.3901, 0.6777, 0.6774], ["Ti", 0.8123, 0.3807, 0.5706], ["Ti", 0.5001, 0.4749, 0.5438], ["O", 0.7434, 0.8622, 0.7158], ["Ti", 0.3955, 0.8856, 0.9205], ["Ti", 0.3139, 0.3002, 0.8528], ["O", 0.486, 0.4554, 0.4849], ["Ti", 0.056, 0.581, 0.7298], ["O", 0.2067, 0.0793, 0.6239], ["Be", 0.1701, 0.7636, 0.67], ["O", 0.4451, 0.0814, 0.6196], ["O", 0.3498, 0.1017, 0.5361], ["O", 0.2832, 0.2662, 0.4807], ["O", 0.6924, 0.2205, 0.4852], ["O", 0.0441, 0.2248, 0.645], ["O", 0.5198, 0.5061, 0.9196], ["Ti", 0.6222, 0.6241, 0.8136], ["Ti", 0.4333, 0.0545, 0.8435], ["Ti", 0.2153, 0.7917, 0.8507], ["O", 0.4992, 0.6495, 0.5408], ["Be", 0.2199, 0.5446, 0.6053], ["Ti", 0.9748, 0.0761, 0.5477], ["Be", 0.9677, 0.5882, 0.5231], ["O", 0.5654, 0.2649, 0.7786], ["O", 0.2479, 0.6183, 0.8436], ["O", 0.2956, 0.8126, 0.6951], ["O", 0.797, 0.6405, 0.8113], ["Be", 0.8342, 0.6025, 0.6946], ["O", 0.5265, 0.9799, 0.8946], ["Ti", 0.24, 0.7711, 0.7527], ["Ti", 0.6599, 0.4297, 0.9053], ["O", 0.3505, 0.1743, 0.8079], ["Be", 0.8725, 0.2662, 0.7601], ["O", 0.893, 0.3106, 0.7071], ["O", 0.4401, 0.1835, 0.8796], ["O", 0.0146, 0.5418, 0.4803], ["O", 0.716, 0.0418, 0.9534], ["O", 0.5242, 0.015, 0.7114], ["Ti", 0.9973, 0.3846, 0.6661], ["Ti", 0.1333, 0.6505, 0.9219], ["Be", 0.8598, 0.9066, 0.4936], ["O", 0.6577, 0.3861, 0.7111], ["O", 0.0985, 0.7358, 0.715], ["O", 0.1267, 0.4276, 0.6143], ["O", 0.6946, 0.4874, 0.8505], ["O", 0.6357, 0.782, 0.7863], ["Ti", 0.2802, 0.0014, 0.5765], ["O", 0.3216, 0.3054, 0.6435], ["Ti", 0.5196, 0.1681, 0.5152], ["O", 0.7432, 0.1122, 0.6811], ["O", 0.3765, 0.5112, 0.5888], ["O", 0.762, 0.4718, 0.9505], ["Ti", 0.4573, 0.2429, 0.6118], ["O", 0.1307, 0.1249, 0.9869], ["Ti", 0.8077, 0.7709, 0.7692], ["O", 0.5939, 0.2471, 0.6431], ["O", 0.3782, 0.3724, 0.9891], ["Ti", 0.3947, 0.6861, 0.5812], ["Ti", 0.5956, 0.1258, 0.9223], ["Be", 0.1998, 0.5342, 0.804], ["O", 0.6405, 0.9121, 0.6386], ["O", 0.6688, 0.2623, 0.9012], ["O", 0.9473, 0.0328, 0.6005], ["O", 0.3178, 0.9372, 0.8624], ["O", 0.5063, 0.6699, 0.8531], ["O", 0.1365, 0.43, 0.7036], ["Ti", 0.1655, 0.2629, 0.6096], ["Ti", 0.1414, 0.7783, 0.5376], ["O", 0.5182, 0.0508, 0.4738], ["Ti", 0.6366, 0.7776, 0.6741], ["O", 0.4908, 0.8052, 0.9589], ["O", 0.989, 0.9466, 0.478], ["O", 0.905, 0.4975, 0.5543], ["O", 0.7802, 0.8069, 0.4761], ["Be", 0.249, 0.1994, 0.5214], ["O", 0.8332, 0.3627, 0.6314], ["O", 0.1509, 0.8222, 0.7975], ["O", 0.9774, 0.0211, 0.6994], ["O", 0.2005, 0.3853, 0.815], ["O", 0.8637, 0.3693, 0.4517], ["O", 0.1353, 0.2082, 0.5535], ["O", 0.3594, 0.3066, 0.7343], ["O", 0.3409, 0.8515, 0.574], ["O", 0.846, 0.3892, 0.7886], ["O", 0.4064, 0.4338, 0.8533], ["Ti", 0.0258, 0.3569, 0.8059], ["O", 0.1303, 0.9576, 0.5498], ["O", 0.2555, 0.5417, 0.9485], ["O", 0.5156, 0.1845, 0.9671], ["O", 0.2457, 0.628, 0.6502], ["O", 0.8846, 0.9123, 0.7766], ["O", 0.6539, 0.4333, 0.5604], ["O", 0.8858, 0.6551, 0.7361], ["O", 0.2521, 0.604, 0.7561], ["Be", 0.6429, 0.1468, 0.7819], ["O", 0.1221, 0.1217, 0.4485], ["Ti", 0.8405, 0.0122, 0.7296], ["O", 0.0881, 0.7789, 0.8847], ["Ti", 0.5273, 0.9008, 0.7582], ["Be", 0.4246, 0.2438, 0.7727], ["Ti", 0.0552, 0.0109, 0.646], ["O", 0.9707, 0.3153, 0.8603], ["O", 0.0409, 0.5236, 0.905], ["Be", 0.7533, 0.1428, 0.5273], ["Ti", 0.311, 0.4042, 0.6956], ["O", 0.3828, 0.8599, 0.7763], ["O", 0.1002, 0.8578, 0.6417], ["O", 0.492, 0.7144, 0.6334], ["O", 0.6225, 0.1238, 0.5533], ["O", 0.0518, 0.5317, 0.7858], ["O", 0.3137, 0.735, 0.906], ["O", 0.3736, 0.8774, 0.4459], ["O", 0.6267, 0.6275, 0.4504], ["Ti", 0.7466, 0.2844, 0.6759], ["O", 0.8294, 0.0172, 0.5242], ["Ti", 0.0524, 0.356, 0.907], ["O", 0.2985, 0.9689, 0.9576], ["O", 0.877, 0.8764, 0.9848], ["O", 0.2067, 0.297, 0.8975]]}, "structure_after_r2scan": {"lattice_angstrom": [[10.88, 0.0, 0.0], [0.0, 10.88, 0.0], [0.0, 0.0, 31.224]], "sites_fractional": [["Si", 0.0297, 0.0239, 0.4348], ["Si", 0.2412, 0.2209, 0.4343], ["Si", 0.9752, 0.478, 0.4374], ["Si", 0.2734, 0.7783, 0.4375], ["Si", 0.4737, 0.9824, 0.4282], ["Si", 0.7695, 0.2713, 0.4347], ["Si", 0.5366, 0.5106, 0.4388], ["Si", 0.7288, 0.729, 0.4349], ["Si", 0.1272, 0.3742, 0.3966], ["Si", 0.3689, 0.1211, 0.3857], ["Si", 0.1269, 0.8729, 0.3927], ["Si", 0.3778, 0.6197, 0.3992], ["Si", 0.6284, 0.3737, 0.3906], ["Si", 0.878, 0.1246, 0.3935], ["Si", 0.6239, 0.8705, 0.3915], ["Si", 0.8736, 0.6213, 0.3928], ["Si", 0.0028, 0.2519, 0.3496], ["Si", 0.2438, 0.9947, 0.3457], ["Si", 0.9984, 0.7481, 0.3495], ["Si", 0.2513, 0.5, 0.3516], ["Si", 0.5004, 0.2503, 0.3476], ["Si", 0.7505, 0.9995, 0.3495], ["Si", 0.4956, 0.7451, 0.3496], ["Si", 0.7512, 0.501, 0.3473], ["Si", 0.125, 0.125, 0.3049], ["Si", 0.375, 0.375, 0.3049], ["Si", 0.125, 0.625, 0.3049], ["Si", 0.375, 0.875, 0.3049], ["Si", 0.625, 0.125, 0.3049], ["Si", 0.875, 0.375, 0.3049], ["Si", 0.625, 0.625, 0.3049], ["Si", 0.875, 0.875, 0.3049], ["Si", 0.0, 0.0, 0.2613], ["Si", 0.25, 0.25, 0.2613], ["Si", 0.0, 0.5, 0.2613], ["Si", 0.25, 0.75, 0.2613], ["Si", 0.5, 0.0, 0.2613], ["Si", 0.75, 0.25, 0.2613], ["Si", 0.5, 0.5, 0.2613], ["Si", 0.75, 0.75, 0.2613], ["Si", 0.125, 0.375, 0.2178], ["Si", 0.375, 0.125, 0.2178], ["Si", 0.125, 0.875, 0.2178], ["Si", 0.375, 0.625, 0.2178], ["Si", 0.625, 0.375, 0.2178], ["Si", 0.875, 0.125, 0.2178], ["Si", 0.625, 0.875, 0.2178], ["Si", 0.875, 0.625, 0.2178], ["Si", 0.0, 0.25, 0.1742], ["Si", 0.25, 0.0, 0.1742], ["Si", 0.0, 0.75, 0.1742], ["Si", 0.25, 0.5, 0.1742], ["Si", 0.5, 0.25, 0.1742], ["Si", 0.75, 0.0, 0.1742], ["Si", 0.5, 0.75, 0.1742], ["Si", 0.75, 0.5, 0.1742], ["Si", 0.125, 0.125, 0.1307], ["Si", 0.375, 0.375, 0.1307], ["Si", 0.125, 0.625, 0.1307], ["Si", 0.375, 0.875, 0.1307], ["Si", 0.625, 0.125, 0.1307], ["Si", 0.875, 0.375, 0.1307], ["Si", 0.625, 0.625, 0.1307], ["Si", 0.875, 0.875, 0.1307], ["Si", 0.9986, 0.0039, 0.0866], ["Si", 0.2471, 0.2517, 0.0884], ["Si", 0.9998, 0.5002, 0.0857], ["Si", 0.249, 0.7509, 0.0862], ["Si", 0.5008, 0.9998, 0.0873], ["Si", 0.7518, 0.2497, 0.0851], ["Si", 0.501, 0.5001, 0.087], ["Si", 0.7504, 0.7493, 0.0874], ["Si", 0.1294, 0.378, 0.0426], ["Si", 0.3685, 0.1214, 0.0464], ["Si", 0.1232, 0.8779, 0.0432], ["Si", 0.3784, 0.6288, 0.0431], ["Si", 0.6252, 0.375, 0.0419], ["Si", 0.8794, 0.1294, 0.0395], ["Si", 0.632, 0.8819, 0.0442], ["Si", 0.8714, 0.6229, 0.0421], ["Si", 0.0345, 0.2308, 0.9983], ["Si", 0.2327, 0.0179, 0.9996], ["Si", 0.9715, 0.777, 0.0032], ["Si", 0.2774, 0.4831, 0.0003], ["Si", 0.4686, 0.2676, 0.0058], ["Si", 0.7712, 0.9843, 0.9974], ["Si", 0.529, 0.736, 0.0037], ["Si", 0.7255, 0.5214, 0.9975], ["Ti", 0.5997, 0.0409, 0.6568], ["O", 0.0009, 0.2955, 0.9526], ["O", 0.6045, 0.5095, 0.7599], ["O", 0.7921, 0.135, 0.7606], ["O", 0.7095, 0.6021, 0.6783], ["O", 0.4577, 0.5078, 0.688], ["O", 0.0402, 0.7109, 0.963], ["Be", 0.6069, 0.5091, 0.7034], ["O", 0.0273, 0.2199, 0.769], ["O", 0.8687, 0.221, 0.5425], ["Ti", 0.4132, 0.5773, 0.8748], ["O", 0.5782, 0.0193, 0.7974], ["Be", 0.6222, 0.3667, 0.752], ["O", 0.5309, 0.7501, 0.7096], ["O", 0.9994, 0.7227, 0.5373], ["O", 0.4236, 0.3103, 0.5472], ["Be", 0.8194, 0.4802, 0.8142], ["O", 0.2204, 0.6417, 0.5663], ["O", 0.6283, 0.6326, 0.9891], ["O", 0.9656, 0.5296, 0.6727], ["O", 0.2092, 0.7496, 0.4834], ["Ti", 0.3989, 0.6717, 0.6742], ["Ti", 0.8161, 0.3742, 0.5683], ["Ti", 0.5033, 0.4721, 0.5444], ["O", 0.7562, 0.8506, 0.7125], ["Ti", 0.3956, 0.8787, 0.9194], ["Ti", 0.3337, 0.2975, 0.8469], ["O", 0.5144, 0.4256, 0.4833], ["Ti", 0.0717, 0.574, 0.7238], ["O", 0.2208, 0.0719, 0.6186], ["Be", 0.183, 0.7624, 0.6655], ["O", 0.4692, 0.0504, 0.6151], ["O", 0.3771, 0.1045, 0.5385], ["O", 0.3267, 0.2532, 0.4766], ["O", 0.6995, 0.2241, 0.4792], ["O", 0.0665, 0.2152, 0.6434], ["O", 0.5196, 0.5039, 0.9144], ["Ti", 0.6349, 0.6068, 0.8078], ["Ti", 0.4423, 0.0421, 0.8398], ["Ti", 0.2244, 0.78, 0.847], ["O", 0.4946, 0.6419, 0.5348], ["Be", 0.2253, 0.5422, 0.6041], ["Ti", 0.9575, 0.0657, 0.5417], ["Be", 0.9722, 0.5889, 0.5225], ["O", 0.5768, 0.25, 0.7734], ["O", 0.2647, 0.6095, 0.8362], ["O", 0.3083, 0.8101, 0.691], ["O", 0.8093, 0.6254, 0.806], ["Be", 0.8473, 0.5868, 0.6904], ["O", 0.5251, 0.9749, 0.8945], ["Ti", 0.2485, 0.7694, 0.7483], ["Ti", 0.6631, 0.4281, 0.9029], ["O", 0.3629, 0.161, 0.803], ["Be", 0.8882, 0.255, 0.7567], ["O", 0.9024, 0.2966, 0.7035], ["O", 0.4513, 0.1769, 0.8742], ["O", 0.0202, 0.5427, 0.4802], ["O", 0.7092, 0.0428, 0.9543], ["O", 0.5376, 0.0028, 0.7088], ["Ti", 0.0208, 0.3683, 0.6643], ["Ti", 0.1319, 0.6455, 0.922], ["Be", 0.8422, 0.9153, 0.4915], ["O", 0.6612, 0.3693, 0.7034], ["O", 0.1087, 0.7323, 0.7101], ["O", 0.1423, 0.4225, 0.6148], ["O", 0.706, 0.4771, 0.8467], ["O", 0.6498, 0.7674, 0.7815], ["Ti", 0.2798, 0.0006, 0.5687], ["O", 0.3507, 0.2887, 0.6357], ["Ti", 0.5175, 0.215, 0.4967], ["O", 0.7562, 0.0989, 0.6791], ["O", 0.3887, 0.5119, 0.589], ["O", 0.7589, 0.4706, 0.9492], ["Ti", 0.4982, 0.1971, 0.5919], ["O", 0.133, 0.1223, 0.9851], ["Ti", 0.821, 0.7591, 0.7648], ["O", 0.6168, 0.2194, 0.6327], ["O", 0.3745, 0.3733, 0.9887], ["Ti", 0.3956, 0.6841, 0.5773], ["Ti", 0.5929, 0.1249, 0.9213], ["Be", 0.2176, 0.5262, 0.7966], ["O", 0.6634, 0.8994, 0.636], ["O", 0.6702, 0.262, 0.9008], ["O", 0.9536, 0.0298, 0.5968], ["O", 0.3252, 0.9263, 0.8588], ["O", 0.5207, 0.667, 0.8456], ["O", 0.1579, 0.4186, 0.6997], ["Ti", 0.1957, 0.2594, 0.6074], ["Ti", 0.1489, 0.7765, 0.5369], ["O", 0.5179, 0.0765, 0.4666], ["Ti", 0.6497, 0.7652, 0.6702], ["O", 0.486, 0.8027, 0.9594], ["O", 0.9694, 0.9771, 0.4804], ["O", 0.9025, 0.4955, 0.5522], ["O", 0.7832, 0.8038, 0.4747], ["Be", 0.3009, 0.2307, 0.5261], ["O", 0.8499, 0.3464, 0.6263], ["O", 0.1605, 0.8148, 0.794], ["O", 0.9895, 0.0118, 0.6947], ["O", 0.2206, 0.3783, 0.8074], ["O", 0.8712, 0.3723, 0.4503], ["O", 0.1765, 0.2282, 0.5517], ["O", 0.3797, 0.2858, 0.7262], ["O", 0.3307, 0.8437, 0.5669], ["O", 0.8672, 0.3774, 0.7863], ["O", 0.4297, 0.4281, 0.844], ["Ti", 0.0453, 0.3454, 0.8014], ["O", 0.1307, 0.9606, 0.5431], ["O", 0.2323, 0.539, 0.9546], ["O", 0.5051, 0.1872, 0.9634], ["O", 0.2524, 0.6304, 0.6463], ["O", 0.8983, 0.9002, 0.7725], ["O", 0.6516, 0.4243, 0.5646], ["O", 0.8991, 0.6449, 0.7311], ["O", 0.2699, 0.6052, 0.7506], ["Be", 0.6573, 0.1347, 0.779], ["O", 0.1336, 0.1243, 0.4509], ["Ti", 0.8548, 0.0019, 0.7261], ["O", 0.0981, 0.77, 0.8806], ["Ti", 0.5411, 0.8895, 0.7549], ["Be", 0.4365, 0.2246, 0.7664], ["Ti", 0.066, 0.0085, 0.6407], ["O", 0.003, 0.3017, 0.857], ["O", 0.0475, 0.5214, 0.8982], ["Be", 0.7434, 0.149, 0.5233], ["Ti", 0.3339, 0.3821, 0.6863], ["O", 0.395, 0.8545, 0.7724], ["O", 0.114, 0.8555, 0.6361], ["O", 0.4974, 0.7129, 0.6294], ["O", 0.6113, 0.1679, 0.5466], ["O", 0.0705, 0.5227, 0.7792], ["O", 0.3225, 0.7199, 0.9023], ["O", 0.3785, 0.8826, 0.4489], ["O", 0.6345, 0.6194, 0.4516], ["Ti", 0.7599, 0.2691, 0.6704], ["O", 0.8014, 0.0114, 0.5266], ["Ti", 0.0755, 0.3563, 0.9042], ["O", 0.293, 0.9617, 0.955], ["O", 0.8721, 0.8773, 0.9842], ["O", 0.2356, 0.3131, 0.8938]]}, "definitions": "The barrier for holes is the channel's valence edge less the insulator's, and that for electrons is the insulator's conduction edge less the channel's. By our own rule, the glass's valence edge passes over one filled level for every 20 anions, which in oxides usually puts it 0.2 to 0.7 eV under the highest, and with nitrogen can put it further. Its conduction edge passes over up to as many empty levels that are spread over fewer than ten atoms.", "notes_on_the_results": {"why_null": "Most of this design's stacks have no gap, so charge can cross their interfaces and pin the line-up. The mean barriers are left null, as are those of each stack with no gap."}, "run_times": ["r²SCAN and HSE06 on the channel's crystal in our DFT code (8 atoms): 26 s on 16 vCPUs (Intel Xeon).", "melt, quench and vibrations of the glass with PET-MAD, 6 runs (108 atoms): 2,177 to 2,855 s each on 4 vCPUs (AMD EPYC).", "r²SCAN relaxation of the glass in our DFT code, 6 runs (108 atoms): 207 to 494 s each on 16 vCPUs (Intel Xeon).", "levels of the glass in our DFT code, once with HSE06 and twice with dielectric-dependent PBE0, 6 runs (108 atoms): 280 to 681 s each on 16 vCPUs (AMD EPYC, Intel Xeon).", "melt and quench of the insulator on the channel with PET-MAD, 10 runs (228 atoms): 713 to 1,749 s each on 16 vCPUs (AMD EPYC, Intel Xeon).", "r²SCAN relaxation of the stack in our DFT code, 10 runs (228 atoms): 120 to 302 s each on 16 vCPUs (AMD EPYC, Intel Xeon)."]}